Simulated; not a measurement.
{"formula": "MgSiTeO6", "space_group": "P-31c", "property": "Bader charges", "method": {"name": "r²SCAN, with Bader's analysis of the density", "program": "our DFT code", "known_error": "In our tests on over 100 crystals, our DFT code's and VASP's mean charges of an element differed by 0.01 e in the median, and by about 0.3 e at most, in perchlorates, where our DFT code's match a calculation with all the electrons."}, "notes": ["A Bader charge is not an oxidation state: in a salt it's usually smaller, and in an alloy it also counts how the atoms share the space.", "Our own script averages the atoms' charges, and gives any maximum of the density on a bond between two like atoms of a non-metal or metalloid to those atoms.", "The values leave out spin–orbit coupling.", "The remaining notes are on the crystal's structure and ground state.", "The gap in r²SCAN is typically 20 to 30% too narrow, by our tests."], "values": {"mean_charges_e": {"Mg": 1.79, "Si": 3.32, "Te": 3.47, "O": -1.43}, "mean_basin_volumes_Å3": {"Mg": 5.0, "Si": 2.5, "Te": 8.3, "O": 12.7}}, "structure": {"cell": {"a": 4.851, "c": 9.052}, "sites": [["Mg", "2b", 0, 0, 0], ["Si", "2c", "1/3", "2/3", 0.25], ["Te", "2d", "2/3", "1/3", 0.25], ["O", "12i", 0.0199, 0.3707, 0.1381]], "relaxed_in": "r²SCAN", "starting_structure": "a calculated one from the Alexandria database"}, "ground_state": {"method": "r²SCAN", "program": "our DFT code", "energy_above_hull_meV_per_atom": 49, "magnetic_order": "none"}, "run_times": {"this_property": ["Our DFT code, r²SCAN single point with Bader charges (18 atoms, 256 k-points): 15 s on 4 vCPUs (AMD EPYC)."]}}